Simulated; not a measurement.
{"fragment": "PhEt", "formula": "C8H10", "abbreviations": {"PhEt": "ethylbenzene, C8H10"}, "face": "Ru(0001)", "about": "Part of a network of reactions for the thermal atomic layer deposition of Ru on itself. The slab was cut from the crystal at rev-vdW-DF2's lattice (a = 2.711, c = 4.276 Å), and is 6.4 Å thick, with its lowest 50% of atoms held. In rev-vdW-DF2's tests of this slab with Cl, CO and an adatom, a finer k-mesh than the energies' moved an energy of adsorption by up to 0.01 eV (0.5%), a wider cell (where the site was the same) by 0.01 eV (0.6%), and more held layers by 0.07 eV (3.3%), where the percentages are of those energies' mean size.", "method": "Plane-wave PAW DFT. rev-vdW-DF2 made the structures and vibrations, from starts that learned potentials proposed, and r²SCAN+rVV10, optB88-vdW and RPBE are single points on those structures. optB88-vdW is close kin to rev-vdW-DF2, so their agreement shows little, and RPBE has no dispersion, so it binds large fragments too weakly. A star marks what is adsorbed. Each fragment is alone in its cell on a clean face, where a film that grows is crowded and rough. Energies are electronic, with no zero-point energy unless they say so. The slab is Ru64, with its lowest 32 atoms held, in a cell of 1.02 nm² by 25 Å, with a dipole correction. Its k-mesh is 2×2 shifted for structures and 3×3 shifted for energies, which are extrapolated from a Gaussian smearing of 0.2 eV. Each energy had a search for lower electronic states. rev-vdW-DF2's also tested for a magnet, and the other methods have spin only where it found one. Free molecules and solids were relaxed in rev-vdW-DF2 too, in cells and meshes of their own, and each method has one cutoff for them and the slab. Atoms count as bonded within 1.22 times the sum of their covalent radii plus 0.1 Å, and hollows of different stacking aren't told apart. Wavenumbers are with the slab held still, so by the reduced mass the stretch of a bond to one of its atoms is too low, by up to about half where that atom is much the lighter.", "search": "The learned potential PET-MAD relaxed 64 starts, which were made by docking it at random sites. It then tried 32 changes to the lowest. Another learned potential relaxed 96 more starts. DFT relaxed 5 of the proposed structures.", "known_errors": ["Against 9 binding energies of H, O and small molecules on Ru, Rh and Ir, derived from measurements, the mean absolute error was 0.33 eV (29% of the mean size) in rev-vdW-DF2, 0.49 (43%) in r²SCAN+rVV10, 0.33 (29%) in optB88-vdW and 0.29 (25%) in RPBE. In rev-vdW-DF2, all of them were too strong. RPBE's error is mostly that of NH₃ and two alkanes, which it binds too weakly or not at all. In rev-vdW-DF2, 7 differences between them of over 0.2 eV (0.61 on average) were 25% off, and 100% had the right sign. So rev-vdW-DF2 missed our pass mark (0.2 eV and 25%, with differences under 50% off and 85% right in sign). Trends between faces are barely tested. No measured case had a halogen, a precursor or a large ligand, or was on Mo or a compound.", "A random 75 early fragments were searched again, about three times as hard and from another seed. In rev-vdW-DF2 that found a state over 0.1 eV lower (3% of a mean formation energy) in 6 of them, by at most 0.8 eV. The larger ones among them had had about 50 to 65 starts on PET-MAD, where later ones have 112."], "first_starts_that_became_something_else_on_PET-MAD": {"cyclo[C(CH2CH3)CHCCHCHCH]* + H*": 3, "cyclo[C(CH2CH3)CCHCHCHCH]* + H*": 3, "cyclo[C(CH2CH3)CHCHCCHCH]* + H*": 2}, "adsorption_energy_eV": {"reaction": "PhEt(g) → PhEt*", "rev-vdW-DF2": -2.62, "r²SCAN+rVV10": -3.04, "optB88-vdW": -2.38, "RPBE": -0.52, "range": "2.52 eV, 118% of their mean size (0.66 eV without RPBE)", "signs": "agree"}, "formation_energy_eV": {"reaction": "8 CH4(g) → PhEt* + 11 H2(g)", "rev-vdW-DF2": 4.88, "r²SCAN+rVV10": 5.53, "optB88-vdW": 5.03, "RPBE": 7.96, "range": "3.08 eV, 53% of their mean size (0.65 eV without RPBE)", "signs": "agree"}, "desorption": {"about": "Whole, by detailed balance with an ideal gas, assuming that every collision sticks with no barrier, on 15 sites a nm². It may react sooner. The adsorbate's atoms vibrate harmonically on a rigid slab, with imaginary modes and those under 50 cm⁻¹ raised to that, which understates the entropy of what is loosely bound.", "°C": [200, 300, 400], "rev-vdW-DF2_zero_point_change_on_adsorbing_eV": -0.08, "free_energy_of_adsorption_at_10_Pa_eV": {"rev-vdW-DF2": [-1.29, -1.0, -0.72], "r²SCAN+rVV10": [-1.71, -1.43, -1.15], "optB88-vdW": [-1.06, -0.77, -0.49]}, "log10_rate_constant_per_s": {"rev-vdW-DF2": [-9.9, -5.0, -1.6], "r²SCAN+rVV10": [-14.4, -8.7, -4.8], "optB88-vdW": [-7.4, -2.9, 0.1], "range": [7.0, 5.8, 4.9]}, "unbound_at_this_structure_or_too_weakly_bound_for_a_rate_in": ["RPBE"]}, "in_rev-vdW-DF2": {"bonded": "C to 1 Ru (×5)", "bonds_to_the_slab_Å": {"C8–Ru(s)": [2.14], "C9–Ru(s)": [2.51], "C11–Ru(s)": [2.16], "C15–Ru(s)": [2.15], "C17–Ru(s)": [2.52]}, "own_bonds_Å": {"C1–C5": 1.53, "C5–C8": 1.51, "C8–C9": 1.45, "C9–C11": 1.45, "C11–C13": 1.44, "C13–C15": 1.44, "C8–C17": 1.45, "C15–C17": 1.45}, "bader_charge_e": -0.36, "bader_charges_e": {"C1": 0.03, "C5": 0.06, "C8": -0.08, "C9": -0.13, "C11": -0.11, "C13": -0.11, "C15": -0.11, "C17": -0.13}, "work_function_eV": {"clean": 5.3, "with_it": 4.12}, "d_band_centre_of_the_bonded_atoms_when_clean_eV": -1.46, "largest_move_of_a_slab_atom_Å": 0.07, "wavenumbers_cm-1": "41 62 79 116 121 205 212 254 265 315 351 481 485 551 553 662 711 741 751 771 832 845 855 898 937 947 961 1031 1039 1085 1104 1137 1208 1254 1283 1327 1330 1353 1365 1392 1397 1411 1442 1447 2851 2881 2936 2939 2946 2993 3003 3012 3058 3059", "poses_and_their_eV_above_it_on_the_structures_mesh": [["C to 1 Ru (×5)", 0.0], ["C to 1 Ru (×5)", 0.05], ["H to 1 Ru; C to 1 Ru (×4)", 0.08], ["C to 1 Ru (×6)", 0.13]], "structure_Å": "C1 0.00 0.00 4.45; H2 0.85 -0.49 4.96; H3 -0.04 1.05 4.79; H4 -0.93 -0.50 4.78; C5 0.15 -0.09 2.93; H6 1.11 0.38 2.62; H7 0.22 -1.15 2.62; C8 -0.99 0.58 2.20; C9 -2.26 -0.11 2.10; H10 -2.27 -1.18 2.38; C11 -3.53 0.60 2.17; H12 -4.39 0.08 2.60; C13 -3.51 2.04 2.14; H14 -4.43 2.57 2.43; C15 -2.27 2.76 2.17; H16 -2.25 3.77 2.59; C17 -1.03 2.02 2.09; H18 -0.11 2.56 2.37; Ru(s) -0.94 0.54 0.06; Ru(s) -3.72 0.55 0.03; Ru(s) -2.33 2.94 0.03"}, "run_times": ["a search for a fragment's poses with the learned potential PET-MAD (82 atoms): 352 s on 16 vCPUs (AMD EPYC).", "relaxations with a learned potential, and not DFT (82 atoms): 19 s on one shared H100.", "rev-vdW-DF2 relaxation of a slab, 6 runs (64 to 82 atoms): 29 to 378 s each on 16 vCPUs (AMD EPYC).", "rev-vdW-DF2 single point on a slab, with a search for lower electronic states, 3 runs (64 to 82 atoms): 18 to 319 s each on 16 vCPUs (AMD EPYC).", "r²SCAN+rVV10 single point on a slab, with a search for lower electronic states, 2 runs (64 to 82 atoms): 115 to 121 s each on 16 vCPUs (AMD EPYC).", "optB88-vdW single point on a slab, with a search for lower electronic states, 2 runs (64 to 82 atoms): 35 to 57 s each on 16 vCPUs (AMD EPYC).", "RPBE single point on a slab, with a search for lower electronic states, 2 runs (64 to 82 atoms): 31 to 39 s each on 16 vCPUs (AMD EPYC).", "rev-vdW-DF2 force constants of an adsorbate by finite differences in the DFT code, 3 runs (82 atoms): 513 to 645 s each on 16 vCPUs (AMD EPYC)."]}